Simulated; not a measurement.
{"formula": "Sr2NF", "space_group": "Fd-3m", "property": "dielectric response", "method": {"name": "r²SCAN perturbation theory, at 0 K", "program": "dft", "known_error": "In our tests against measurements, in r²SCAN, electronic permittivities of main-group and closed-shell compounds were typically 4% too high (65 crystals), and static ones from 20 to 40 were 16% off (20, mostly measured at room temperature)."}, "notes": ["The indices and the reflectance, at normal incidence, hold well below the gap and above the vibrations, and the polarisability is by Clausius and Mossotti's relation.", "Tensors have x along a and y in the plane of a and b, and a Born tensor is that of the atom at its site's listed position, with a row for each direction of the field.", "The listed frequencies are harmonic, at Γ and transverse, with each degenerate set given once. Stability away from Γ wasn't calculated.", "The remaining notes are on the crystal's structure and ground state.", "The gap in r²SCAN is typically 20 to 30% too narrow, by our tests."], "values": {"static_permittivity": 21.0, "electronic_permittivity": 4.29, "ionic_permittivity": 16.7, "refractive_index": 2.07, "principal_refractive_indices": [2.071, 2.071, 2.071], "birefringence": 0.0, "reflectance_below_the_gap": 0.122, "electronic_polarisability_Å3_per_formula_unit": 9.41, "static_permittivity_tensor": [[21.0, 0, 0], [0, 21.0, 0], [0, 0, 21.0]], "electronic_permittivity_tensor": [[4.29, 0, 0], [0, 4.29, 0], [0, 0, 4.29]], "born_charges_e": [{"site": "Sr", "mean": 2.28, "tensor": [[2.28, -0.13, -0.13], [-0.13, 2.28, -0.13], [-0.13, -0.13, 2.28]]}, {"site": "N", "mean": -2.94, "tensor": [[-2.94, -0.51, -0.51], [-0.51, -2.94, -0.51], [-0.51, -0.51, -2.94]]}, {"site": "F", "mean": -1.63, "tensor": [[-1.63, 0.16, 0.16], [0.16, -1.63, 0.16], [0.16, 0.16, -1.63]]}], "infrared_active_frequencies_cm-1": [105, 129, 160, 286, 442], "permittivity_that_each_adds": [5.89, 0.57, 5.86, 4.19, 0.15], "other_optical_frequencies_cm-1": [98, 102, 108, 117, 149, 155, 167, 194, 205, 212, 219, 268, 324, 466], "highest_polar_longitudinal_frequency_cm-1": 479}, "structure": {"origin_choice": 2, "cell": {"a": 10.644}, "sites": [["Sr", "32e", 0.2411, 0.2411, 0.2411], ["N", "16c", 0, 0, 0], ["F", "16d", 0.5, 0.5, 0.5]], "relaxed_in": "r²SCAN", "starting_structure": "a calculated one from the Open Quantum Materials Database"}, "ground_state": {"method": "r²SCAN", "program": "dft", "energy_above_hull_meV_per_atom": 0, "magnetic_order": "none"}, "notes_on_the_results": {"notes": ["Of the 16.7 that the ions add to the mean permittivity, 5.89 comes from the vibration at 105 cm⁻¹ (kinetic energy 94% F), 5.86 from that at 160 cm⁻¹ (85% F and 11% Sr) and 4.19 from that at 286 cm⁻¹ (93% N). The polar vibrations' mean frequency, weighted by what each adds and taken over inverse squares, is 140 cm⁻¹.", "The lowest optical vibration's kinetic energy is 100% Sr, and the highest one's 98% N.", "The structure's symmetry forbids piezoelectricity."]}, "run_times": {"this_property": ["r²SCAN DFPT Γ-point phonons, permittivity and Born charges with their ground state (16 atoms, 4×4×4 k-mesh, 4×4×4 k-mesh for the density and further k-points of its own for the field's response): 23 s on 16 vCPUs (AMD EPYC)."]}}